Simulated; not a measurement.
{"formula": "Co3Zn5", "space_group": "Cmmm", "property": "magnetocrystalline anisotropy and orbital moments", "method": {"name": "r²SCAN with spin–orbit coupling, in the projected form, by second variation, summed by tetrahedra", "program": "dft", "known_error": "On 20 ferromagnetic metals in our tests, given their measured structures and orders, it had the measured easy direction for 16 and the anisotropy constant within a factor of two for 10, but another order can reverse its sign. r²SCAN has no unique form for spins that can tilt. On 60 random magnets with small cells, in the DFT code but with smearing, older PAW data and coarser k-meshes, the spin–orbit part in its multicollinear form, which we trust less, differed from the projected form's by a median of 21%, and had the other sign for 6. In the projected form, second variation came within 10% of self-consistent runs for 56 of the 58 of those that had both."}, "notes": ["The anisotropy field is 2K/M, the magnetic hardness is √(K/μ₀M²), and the bound on the energy product is for a coercivity as large as that field.", "The anisotropy is for 0 K, and includes the dipolar energy. We haven't tested the orbital moments against measurements.", "An element's sites are numbered as they come in the structure.", "The remaining notes are on the crystal's structure and ground state.", "r²SCAN puts the magnetic metals Cr, Fe and Co too low in energy beside many of their compounds, so one that has been made can seem unstable, most of all where that element is among its competing phases.", "r²SCAN can give a metal moments that are too large, or that the real one lacks, and can choose the wrong order."], "structure": {"cell": {"a": 7.292, "b": 7.396, "c": 3.704}, "sites": [["Co", "2a", 0, 0, 0], ["Co", "4j", 0, 0.2541, 0.5], ["Zn", "2b", 0.5, 0, 0], ["Zn", "4e", 0.25, 0.25, 0], ["Zn", "4h", 0.2384, 0, 0.5]], "relaxed_in": "r²SCAN", "starting_structure": "a calculated one from the Alexandria database"}, "values": {"anisotropy_constant_MJ_per_m3": 0.23, "anisotropy_energy_meV_per_magnetic_atom": 0.048, "easy_axis": "c", "hard_axis": "a", "direction_is_clear_of_the_k_point_error": true, "anisotropy_field_T": 1.1, "magnetic_hardness_parameter": 0.99, "bound_on_the_energy_product_kJ_per_m3": 59, "spin_magnetisation_T": 0.54, "orbital_moments_μB": {"spins along c": {"Co1": 0.075, "Co2": 0.072}, "spins along b": {"Co1": 0.066, "Co2": 0.07}}}, "ground_state": {"method": "r²SCAN", "program": "dft", "energy_above_hull_meV_per_atom": 65, "magnetic_order": "ferromagnetic"}, "notes_on_the_results": {"notes": ["Spin–orbit coupling is added to the collinear state by second variation. In r²SCAN the spin moments within atomic spheres are Co1 1.51, Co2 1.67 μB.", "The easiest direction is c. Spins along b cost 0.048 meV per magnetic atom more, and along a, the hardest, 0.302. The barrier between the first two is K = 0.230 MJ/m³, to within about 0.015 from the k-points and how they are summed.", "In meV per magnetic atom, the energy along b less that along c is made of +0.046 from spin–orbit coupling in second variation with smearing, +0.000 from removing the smearing and +0.001 from the dipolar fields between the atoms (without a sample's shape). Half the change in each element's spin–orbit energy is Co +0.052, Zn −0.006. That splits what two elements cause together equally between them, and would add up to the first part if second order were exact.", "Orbital moments are means over a site's atoms, projected on orthogonalised (Löwdin) atomic orbitals, in second variation, and positive where parallel to the atom's spin.", "The dipolar part is summed over the spin density of the run without spin–orbit coupling. It leaves out each atom's field on itself, taking an atom to be all the points that lie nearest to it.", "In its projected form, r²SCAN sees the spin density only along the direction that is being tested, so a tilt of the spins away from that direction has no exchange field.", "The finest k-mesh has 3,456 points. The directions' energies are summed on it by tetrahedra, which have no smearing but converge more slowly with the k-mesh. The density, the spin and orbital moments and the elements' shares have a Gaussian smearing of 0.1 eV. The PAW data and the cutoff, of 561 eV, are the defaults of the DFT code."]}, "run_times": {"this_property": ["r²SCAN single point (8 atoms, 432 k-points, spin-polarised): 36 s on 4 vCPUs (Intel Xeon).", "NumPy and SciPy, dipolar sum over the spin density: 4 s on 4 vCPUs (Intel Xeon).", "r²SCAN single point with force-theorem magnetic anisotropy, continued from the converged state (8 atoms, 432 k-points, 3,456-point k-mesh for the non-self-consistent bands, spin-polarised): 4.1 min on 4 vCPUs (Intel Xeon).", "Together these used 19 vCPU-minutes."]}}